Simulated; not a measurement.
{"formula": "V2O3(OH)3", "space_group": "P-1", "property": "orbital make-up of the electronic states", "method": {"name": "r²SCAN+U (U = 1 eV on V), with Löwdin's projections of the states", "program": "our DFT code", "known_error": "In our tests on eleven compounds of Cr to Ni, VASP's U, which acts on other orbitals than our DFT code's, gave the d states 1 to 9 points more of the valence edge, in one made the lowest empty state another band's, and moved the d states' centre up by up to 0.4 eV and the anion's p down by up to 0.6 in the five where those were compared, while another choice of orbitals often changes a share by 10 to 60% of itself."}, "notes": ["Our DFT code projects the states on free atoms' orbitals, made orthogonal by Löwdin's method, and our own script averages over energy, so counts and shares are approximate.", "A shell's centre is the mean energy of the middle 80% of its filled states, over all its element's atoms, and its marks are the means around their 10% and 90% points. Its count includes its share of the bonds, so a formally empty shell has one too.", "What a shell has below the lowest energy that is counted, as in the 2s bands of N, O and F, is left out, so its count can be short.", "Energies are from the valence-band top, and states are counted down to −12 eV. A shell may have gaps between its marks, so its centre is a mean and needn't be a level. Weight in a distant band can pull a mark far out, and the centre too.", "The U lowers the filled states of the shell that it acts on and raises the empty ones, so these figures depend on its size.", "The shares of the highest filled and the lowest empty state are means over any states that are degenerate with them. Those within 0.3 eV can differ, since a flatter band nearby can outweigh that state.", "The rest of the states lies in shells that aren't named, such as most elements' outer s, or in no orbital, as between the atoms. Most metals' empty p shells aren't projected on, so their neighbours' counts and shares take in part of that weight.", "The remaining notes are on the crystal's structure and ground state.", "r²SCAN+U can choose the wrong magnetic order, or give one to a crystal that really has none.", "A U can give moments to a compound with one d electron that really has none, as it does the metal SrVO₃, and VO₂, whose ions really pair.", "With a U, an order of the d orbitals can distort a crystal far more than it really does."], "caution": "The crystal's structure or ground state is in some doubt; see the notes after the results.", "values": {"filled_shells": {"V 3d": {"electrons_per_atom": 2.9, "centre_eV": -4.56, "lower_mark_eV": -6.9, "upper_mark_eV": -0.9}, "O 2p": {"electrons_per_atom": 4.8, "centre_eV": -4.31, "lower_mark_eV": -7.3, "upper_mark_eV": -2.4}, "H 1s": {"electrons_per_atom": 0.3, "centre_eV": -7.64, "lower_mark_eV": -8.9, "upper_mark_eV": -5.5}}, "shares_within_0.3_eV_of_the_valence_band_top_percent": {"V 3d": 74, "O 2p": 23, "H 1s": 1, "the rest": 2}, "shares_within_0.3_eV_of_the_conduction_band_bottom_percent": {"V 3d": 76, "O 2p": 21, "H 1s": 1, "the rest": 2}, "shares_of_the_highest_filled_state_percent": {"V 3d": 70, "O 2p": 27, "H 1s": 1, "the rest": 2}, "shares_of_the_lowest_empty_state_percent": {"V 3d": 69, "O 2p": 26, "H 1s": 2, "the rest": 3}}, "structure": {"cell": {"a": 9.034, "b": 9.848, "c": 10.194, "alpha": 77.94, "beta": 89.32, "gamma": 81.71}, "sites": [["V", "2i", 0.0751, 0.4964, 0.1163], ["V", "2i", 0.0895, 0.4855, 0.6136], ["V", "2i", 0.1485, 0.975, 0.2569], ["V", "2i", 0.1646, 0.9695, 0.7661], ["V", "2i", 0.3447, 0.0287, 0.4822], ["V", "2i", 0.3486, 0.0223, 0.9907], ["V", "2i", 0.4117, 0.5118, 0.1329], ["V", "2i", 0.4168, 0.5138, 0.6345], ["O", "2i", 0.0078, 0.8929, 0.7163], ["O", "2i", 0.0113, 0.8879, 0.216], ["O", "2i", 0.0346, 0.6099, 0.7537], ["O", "2i", 0.0367, 0.6114, 0.2509], ["O", "2i", 0.0717, 0.3896, 0.9934], ["O", "2i", 0.077, 0.3862, 0.4979], ["O", "2i", 0.1828, 0.1071, 0.0827], ["O", "2i", 0.1853, 0.1055, 0.576], ["O", "2i", 0.2002, 0.8739, 0.9164], ["O", "2i", 0.2132, 0.8935, 0.4111], ["O", "2i", 0.2262, 0.6073, 0.0408], ["O", "2i", 0.232, 0.6107, 0.5439], ["O", "2i", 0.26, 0.3934, 0.2006], ["O", "2i", 0.2692, 0.3917, 0.71], ["O", "2i", 0.2828, 0.101, 0.8321], ["O", "2i", 0.301, 0.1252, 0.3337], ["O", "2i", 0.3134, 0.8845, 0.6737], ["O", "2i", 0.3152, 0.8913, 0.1655], ["O", "2i", 0.4198, 0.6127, 0.2499], ["O", "2i", 0.4273, 0.6159, 0.7507], ["O", "2i", 0.4614, 0.3894, 0.5011], ["O", "2i", 0.4609, 0.3915, 0.998], ["O", "2i", 0.4868, 0.1148, 0.0308], ["O", "2i", 0.4894, 0.1056, 0.5396], ["H", "2i", 0.0207, 0.7127, 0.7346], ["H", "2i", 0.0261, 0.714, 0.2305], ["H", "2i", 0.1386, 0.2033, 0.5425], ["H", "2i", 0.1395, 0.2058, 0.053], ["H", "2i", 0.2078, 0.7063, 0.9957], ["H", "2i", 0.2149, 0.7063, 0.4913], ["H", "2i", 0.2773, 0.299, 0.2567], ["H", "2i", 0.2853, 0.2945, 0.7584], ["H", "2i", 0.3625, 0.786, 0.7087], ["H", "2i", 0.3627, 0.7934, 0.1997], ["H", "2i", 0.4727, 0.2893, 0.019], ["H", "2i", 0.4776, 0.2872, 0.5249]], "relaxed_in": "r²SCAN+U (U = 1 eV on V)", "starting_structure": "a calculated one from the Alexandria database"}, "ground_state": {"method": "r²SCAN+U", "program": "our DFT code", "energy_above_hull_meV_per_atom": 46, "magnetic_order": "ferrimagnetic", "kind_of_order_is_decided_in_this_method": false}, "notes_on_the_results": {"notes": ["The remaining notes are on the crystal's structure and ground state.", "The crystal's relaxation began in space group C2/c with 22 atoms in the primitive cell, and didn't keep that symmetry.", "Another structure of this formula, one from Alexandria in space group Cc, lies 9 meV per atom below the crystal.", "Against the structure on which the magnetic orders were first compared, the lowest one's relaxation strains the crystal by up to 1.1% and shifts atoms by up to 0.17 Å.", "The electrons with a U may settle in several states, and this is the lowest that a search found in this cell."]}, "run_times": {"this_property": ["Our DFT code, r²SCAN+U single point with density of states (88 atoms, 36 k-points, 252-point k-mesh for the density of states, spin-polarised): 26 min on 16 vCPUs (Intel Xeon)."]}}